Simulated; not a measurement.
{"formula": "YRu2Ga2C", "space_group": "P4/mmm", "property": "optical response and colour of a metal", "method": {"name": "r²SCAN", "program": "dft", "known_error": "In our tests on 21 metals, its reflectance near 633 nm missed the measured one by 4 percentage points in the median, but by 19 to 28 in copper, TiN and AuAl₂, and in an earlier test by 38 in VN."}, "notes": ["The spectrum is that of independent particles, without local fields or spin–orbit coupling. The free electrons' damping isn't calculated, but taken as 0.1 eV. The transitions between bands are smeared by 0.1 eV, and their lifetimes, which would smooth peaks and dips, are left out.", "A reflectance is a flat surface's at normal incidence, and the colour is that of its mirror reflection in daylight. They and ε are means over polarisations. The film is free-standing and has that mean ε, and the sunlight is AM1.5G. The sphere is far smaller than the wavelength, and a value for a range is a mean over photon energy.", "The lowest plasmon is taken as the first energy at which ε₁ rises through zero with an ε₂ under 2, or under 5 if that zero is sharp. The strongest peak of energy loss can lie far higher. Over 8 eV ε₁ often grazes zero, so the plasmon can be many eV wide, and another zero could have counted. Its energy hasn't been tested against measurement."], "structure": {"cell": {"a": 4.075, "c": 5.503}, "sites": [["Y", "1a", 0, 0, 0], ["Ru", "2e", 0, 0.5, 0.5], ["Ga", "2h", 0.5, 0.5, 0.2192], ["C", "1b", 0, 0, 0.5]], "relaxed_in": "r²SCAN", "starting_structure": "a calculated one from the Alexandria database"}, "values": {"unscreened_plasma_energy_of_free_electrons_eV": 4.07, "least_unscreened_plasma_energy_over_polarisations_eV": 3.98, "polarisation_of_plasmon_and_onset": "none, as they are those of the mean ε", "lowest_plasmon_eV": 15.54, "interband_onset_eV": null, "reflectance_percent": {"450 nm": 42, "550 nm": 47, "633 nm": 53, "650 nm": 54}, "permittivity_at_633_nm": {"ε1": -1.8, "ε2": 16}, "interband_ε2": {"0.5 eV": 66, "0.75 eV": 36, "1 eV": 31, "1.25 eV": 25, "1.5 eV": 18, "2 eV": 15, "3 eV": 11, "5 eV": 10}, "plasmonic_quality_−ε1/ε2_at_633_nm": 0.11, "colour_CIELAB": {"L*": 74, "a*": 3, "b*": 6, "C*": 7}, "sunlight_absorbed_by_an_opaque_piece_percent": 45, "daylight_through_a_10_nm_film_percent": 33, "width_of_hyperbolic_range_eV": 0.0, "absorption_of_a_small_sphere_in_water_um2_per_um3": {"400 to 700 nm": 18, "700 to 1350 nm": 6.3}, "mean_interband_ε2_from_800_to_2500_nm": 32}, "ground_state": {"method": "r²SCAN", "program": "dft", "energy_above_hull_meV_per_atom": 36, "magnetic_order": "none"}, "notes_on_the_results": {"notes": ["The free electrons' plasma energy is 4.07 eV (4.0 across c and 4.2 along c). The mean ε₁ first rises through zero at 1.69 eV, but with an ε₂ of 17 that is too damped to count as a plasmon. The lowest zero that is sharp, or has little loss, is the plasmon at 15.54 eV.", "Up to 8 eV, the mean ε₂ of the transitions between bands has a local peak of 14 at 4.2 eV. It is already over 1 at 0.3 eV, the lowest energy that is looked at, so no onset is given. A clear window, in which it stays under 1 just above the plasmon, is looked for only where the plasmon lies under 5 eV.", "At 633 nm, by axis, ε is 0.75 + 17i across c and −6.8 + 15i along c. Depending on the polarisation, it reflects 50% across c and 60% along c, a contrast of 10 points.", "The absorption of a small sphere of it in water has no strong, clear peak between 0.5 and 5 eV, but rises to 51 μm² per μm³ by 5 eV. The sphere's plasmon needs ε₁ near −3.5 and a small ε₂.", "From 1.47 eV to 2.87 eV, ε₁ is negative for one polarisation and positive for another, and that is the widest of several such stretches. But to count as hyperbolic it has to be larger in size than ε₂ in both, and no such range is 0.05 eV wide. Within that stretch it comes nearest at 1.75 eV, where ε is 4.4 + 17i across c and −7.1 + 18i along c."]}, "run_times": {"this_property": ["r²SCAN single point with independent-particle optics (6 atoms, 640 k-points, 320-point k-mesh for the optics, 81 bands, k·p interpolation between the k-points): 38 s on 4 vCPUs (AMD EPYC)."]}}